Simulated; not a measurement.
{"formula": "GeS2", "space_group": "I4_1/acd", "property": "point defect", "of": {"defect": "interstitial Ge"}, "method": {"name": "DD-RSH-CAM supercell at one k-point, with the atoms held where r²SCAN+rVV10 left them after a search in PBEsol, and corrected for its size", "program": "VASP 6.6.1, with our DFT code for the band gap and the permittivities, and pydefect 0.10.1 for the correction"}, "notes": ["Charges from +4 to 0 were calculated, in a supercell of 48 atoms whose images lie 11.0 Å apart. There, at one mean-value k-point, away from Γ, VASP relaxed 22 defect structures with PBEsol, and then, with r²SCAN+rVV10, the best at each charge that the defect held. A relaxation stops, often at its first step in the second functional, once it is predicted to gain under 4 meV more in the first or 8 meV in the second, and that gain is counted. One that runs out of steps may have up to 50 meV left. The size correction (after Kumagai and Oba) uses a static permittivity of 6.4 to 6.8 by axis.", "Only its likeliest places were calculated, so a lower one may have been missed. Only the nearest neighbours are listed, so longer bonds may be left out.", "The remaining notes are on the crystal's structure and ground state.", "The gap in r²SCAN+rVV10 is typically 20 to 30% too narrow, by our tests."], "caution": "Some of these results are doubtful; see the notes after them.", "values": {"host_band_gap_eV": 4.12, "stable_charges": [2, 0], "further_charges_may_be_stable": true, "transition_levels": [{"charges": "+2/0", "above_valence_band_eV": 1.93, "below_conduction_band_eV": 2.18}]}, "structure": {"origin_choice": 2, "cell": {"a": 11.046, "c": 18.837}, "sites": [["Ge", "32g", 0.0943, 0.1247, 0.3109], ["S", "16d", 0, 0.25, 0.0137], ["S", "16e", 0.2125, 0, 0.25], ["S", "32g", 0.0307, 0.0136, 0.8759]], "relaxed_in": "r²SCAN+rVV10", "starting_structure": "a calculated one from the Materials Project"}, "ground_state": {"method": "r²SCAN+rVV10", "program": "our DFT code", "energy_above_hull_meV_per_atom": 0, "magnetic_order": "none"}, "notes_on_the_results": {"notes": ["VASP then ran DD-RSH-CAM on five of the defect's structures and on the perfect cell, with the atoms held. Those are the states that were stable in r²SCAN or might become so, and the hybrid hasn't tested any other charge. The valence-band top is the perfect cell's highest level, moved by r²SCAN's step from its k-point to the true top, and the gap of 4.1 eV is DD-RSH-CAM's by our DFT code. DD-RSH-CAM's share of exact exchange falls from 100% at short range to 20% at long range, which is the inverse of the crystal's electronic permittivity, and is half way between at 0.4 Å.", "As the Fermi level rises through the gap, the defect's charge goes from +2 to 0. (+2/0) lies 1.93 eV above the valence-band top and 2.18 eV below the conduction-band bottom. It takes more than one electron at once (negative U), and there the charge +1 lies 0.61 eV higher. No negative state was found to be stable in the gap.", "Counting from the valence-band top, the study from r²SCAN+rVV10's energies, in HSE06's gap of 3.4 eV, has (+2/0) at 1.50 eV. That puts (+2/0) 1.85 eV below HSE06's conduction-band bottom.", "At a charge of +2, it has 6 S at 2.69 to 2.89 Å and 2 Ge at 2.94 Å. At a charge of 0, it has 2 S at 2.33 to 2.53 Å and 1 Ge at 2.47 Å, and 3 S atoms have moved 0.7 to 0.9 Å off their sites.", "At a charge of +4, DD-RSH-CAM leaves a force of 0.8 eV/Å, net of any in the perfect cell, on an atom of a localised state that misses being stable by 0.11 eV, so that state might gain up to some tenths of an eV by relaxing.", "At a charge of +4, +2 and 0 at least one starting structure didn't settle, or rearranged the whole cell, and is left out. No run was made at a negative charge, since the search stops where PBEsol shows no level of the defect's own for more electrons, so such a state isn't ruled out.", "Another form of this crystal is 2 meV per atom lower, so this one may be unstable to a distortion that this supercell can't hold."], "on_the_method": {"known_error": "This sort of defect wasn't checked systematically, but donors' levels deeper than 0.1 eV were 0.4 eV from measured ones on average, and anion vacancies' 0.2 eV."}}, "run_times": {"this_property": ["Our DFT code, r²SCAN DFPT permittivity and Born charges with their ground state (48 atoms, 16 k-points, further k-points of its own for the field's response): 49 s on 16 vCPUs (AMD EPYC).", "Our DFT code, RPA@r²SCAN dielectric matrix at one q-point with its ground state (48 atoms, 1 k-point, 4,794 empty bands, 100 eV screening cutoff): 13 min on 16 vCPUs (AMD EPYC).", "Our DFT code, DD-RSH-CAM single point (48 atoms, 9 k-points): 3.5 min on 32 vCPUs (AMD EPYC).", "Our DFT code, DD-RSH-CAM's screened stand-in single point with band energies (48 atoms, 9 k-points, bands at 2 k-points): 5.8 min on 32 vCPUs (AMD EPYC).", "Our DFT code, r²SCAN single point (48 atoms, 2×2×2 k-mesh): 22 s on 4 vCPUs (AMD EPYC).", "Our DFT code, r²SCAN single point (48 atoms, 32 k-points): 20 s on 16 vCPUs (AMD EPYC).", "Our DFT code, r²SCAN single point with band energies, 4 runs (48 atoms): from 15 s (16 k-points, bands at 4 k-points) to 40 s (2×2×2 k-mesh, bands at 31 k-points) on 16 vCPUs (AMD EPYC), summing to 99 s.", "Our DFT code, HSE06 single point with band energies (48 atoms, 9 k-points, bands at 2 k-points): 3.8 min on 32 vCPUs (AMD EPYC).", "Our DFT code, r²SCAN DFPT Γ-point phonons, permittivity and Born charges with their ground state (48 atoms, 16 k-points, further k-points of its own for the field's response): 4.5 min on 16 vCPUs (AMD EPYC).", "pydefect, finite-size charge corrections, 24 runs: 2 to 4 s each on 4 vCPUs, summing to 61 s.", "Its runs, timed or not, include those on the perfect crystal, and the semilocal search for the defect's structures."]}}